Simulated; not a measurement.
{"formula": "La2NiFeO6", "space_group": "C2/m", "property": "orbital make-up of the electronic states", "method": {"name": "r²SCAN+U (U = 2.4 eV on Ni and 2.5 eV on Fe), with Löwdin's projections of the states", "program": "our DFT code", "known_error": "In our tests on eleven compounds of Cr to Ni, VASP's U, which acts on other orbitals than our DFT code's, gave the d states 1 to 9 points more of the valence edge, in one made the lowest empty state another band's, and moved the d states' centre up by up to 0.4 eV and the anion's p down by up to 0.6 in the five where those were compared, while another choice of orbitals often changes a share by 10 to 60% of itself."}, "notes": ["Our DFT code projects the states on free atoms' orbitals, made orthogonal by Löwdin's method, and our own script averages over energy, so counts and shares are approximate.", "A shell's centre is the mean energy of the middle 80% of its filled states, over all its element's atoms, and its marks are the means around their 10% and 90% points. Its count includes its share of the bonds, so a formally empty shell has one too.", "What a shell has below the lowest energy that is counted, as in the 2s bands of N, O and F, is left out, so its count can be short.", "Energies are from the Fermi level, and states are counted down to −12 eV. A shell may have gaps between its marks, so its centre is a mean and needn't be a level. Weight in a distant band can pull a mark far out, and the centre too.", "The U lowers the filled states of the shell that it acts on and raises the empty ones, so these figures depend on its size.", "Densities of states are of both spins, and are converged to about 5%, except beside narrow peaks and in dips. Those at the Fermi level are averaged over about 0.1 eV, so beside a steep edge they take in its tail.", "The rest of the states lies in shells that aren't named, such as most elements' outer s, or in no orbital, as between the atoms. Most metals' empty p shells aren't projected on, so their neighbours' counts and shares take in part of that weight.", "The d shell of La is wide enough to take in part of the neighbours' states, so its weight in the filled states and at the Fermi level can be too high.", "The f shell of La is empty in the free atom, so its count is mixed in from other states, and its weight in the filled states and at the Fermi level depends much on the projection.", "The remaining notes are on the crystal's structure and ground state.", "r²SCAN+U can choose the wrong magnetic order, or give one to a crystal that really has none."], "caution": "The crystal's structure or ground state is in some doubt; see the notes after the results.", "structure": {"cell": {"a": 9.552, "b": 5.466, "c": 5.551, "beta": 125.57}, "sites": [["La", "4i", 0.2505, 0, 0.7562], ["Ni", "2a", 0, 0, 0], ["Fe", "2d", 0, 0.5, 0.5], ["O", "4i", 0.2527, 0, 0.3258], ["O", "8j", 0.0398, 0.2517, 0.7868]], "relaxed_in": "r²SCAN+U (U = 2.4 eV on Ni and 2.5 eV on Fe)", "starting_structure": "a calculated one from the Alexandria database"}, "values": {"filled_shells": {"La 5d": {"electrons_per_atom": 1.1, "centre_eV": -3.64, "lower_mark_eV": -5.7, "upper_mark_eV": -1.9}, "La 4f": {"electrons_per_atom": 0.2, "centre_eV": -2.76, "lower_mark_eV": -5.1, "upper_mark_eV": -1.6}, "Ni 3d": {"electrons_per_atom": 8.1, "centre_eV": -3.76, "lower_mark_eV": -5.9, "upper_mark_eV": -1.6}, "Fe 3d": {"electrons_per_atom": 5.6, "centre_eV": -6.47, "lower_mark_eV": -7.6, "upper_mark_eV": -2.8}, "O 2p": {"electrons_per_atom": 4.9, "centre_eV": -3.23, "lower_mark_eV": -5.8, "upper_mark_eV": -1.5}}, "states_at_the_fermi_level_per_eV_per_atom": 0.12, "mean_states_per_eV_per_atom_in_ranges_from_the_fermi_level": {"−1.5 to 0 eV": 0.25, "−0.3 to 0 eV": 0.12, "0 to 0.3 eV": 0.12, "0 to 1.5 eV": 0.067}, "shares_at_the_fermi_level_percent": {"O 2p": 68, "Ni 3d": 14, "Fe 3d": 12, "La 5d": 1, "La 4f": 1, "the rest": 3}, "states_at_the_fermi_level_per_eV_per_atom_of_its_element": {"La 5d": 0.006, "La 4f": 0.005, "Ni 3d": 0.16, "Fe 3d": 0.14, "O 2p": 0.13}}, "ground_state": {"method": "r²SCAN+U", "program": "our DFT code", "energy_above_hull_meV_per_atom": 11, "magnetic_order": "ferromagnetic"}, "notes_on_the_results": {"notes": ["Within 1.5 eV of the Fermi level the density of states, per eV and atom and averaged over about 0.1 eV, is highest (1.18) at the lower end of that range. Unaveraged, it is under 0.002, as in a gap or a very light band, from about +1.01 to +1.51 eV.", "The remaining notes are on the crystal's structure and ground state.", "The electrons with a U may settle in several states, and this is the lowest that a search found in this cell.", "The crystal comes out as a metal with its U, which suits insulators: a U favours moments, and an order of charges or orbitals that would open a gap can be missed."]}, "run_times": {"this_property": ["Our DFT code, r²SCAN+U single point with density of states (10 atoms, 9×9×9 k-mesh, 17×17×17 k-mesh for the density of states, spin-polarised): 2.2 min on 16 vCPUs (AMD EPYC)."]}}